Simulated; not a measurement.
{"formula": "ZrMn6Sn4Ge2", "space_group": "P6/mmm", "property": "magnetocrystalline anisotropy and orbital moments", "method": {"name": "r²SCAN with spin–orbit coupling, in the projected form, by second variation, summed by tetrahedra, without the spins' canting", "program": "dft", "known_error": "On 20 ferromagnetic metals in our tests, given their measured structures and orders, it had the measured easy direction for 16 and the anisotropy constant within a factor of two for 10, but another order can reverse its sign. r²SCAN has no unique form for spins that can tilt. On 60 random magnets with small cells, in the DFT code but with smearing, older PAW data and coarser k-meshes, the spin–orbit part in its multicollinear form, which we trust less, differed from the projected form's by a median of 21%, and had the other sign for 6."}, "notes": ["The anisotropy is for 0 K, and includes the dipolar energy. We haven't tested the orbital moments against measurements.", "An element's sites are numbered as they come in the structure.", "The remaining notes are on the crystal's structure and ground state.", "r²SCAN puts grey tin, the reference for Sn, about 0.1 eV per atom too far below white tin, the metal (against the real difference in Mehl et al., arXiv:2010.07168). So a metal's formation energy can be about 0.1 eV too high for each Sn atom, as our fit to measured intermetallics also finds, with a wide scatter. That changes its energy above the hull only where elemental Sn is a competing phase.", "r²SCAN can give a metal moments that are too large, or that the real one lacks, and can choose the wrong order.", "r²SCAN's large moments on Mn made several metals' volumes over 5% too large in our tests."], "values": {"anisotropy_constant_MJ_per_m3": -0.17, "anisotropy_energy_meV_per_magnetic_atom": -0.04, "easy_plane_at_right_angles_to": "c", "direction_is_clear_of_the_k_point_error": true, "orbital_moments_μB": {"spins along c": {"Mn": 0.017}, "spins along a": {"Mn": 0.017}}}, "structure": {"cell": {"a": 5.432, "c": 8.771}, "sites": [["Zr", "1a", 0, 0, 0], ["Mn", "6i", 0.5, 0, 0.2287], ["Sn", "2d", "1/3", "2/3", 0.5], ["Sn", "2e", 0, 0, 0.3309], ["Ge", "2c", "1/3", "2/3", 0]], "relaxed_in": "r²SCAN", "starting_structure": "a guess, made by putting other elements into another crystal's structure, and relaxing or resizing it with learned potentials"}, "ground_state": {"method": "r²SCAN", "program": "dft", "energy_above_hull_meV_per_atom": 34, "magnetic_order": "antiferromagnetic"}, "notes_on_the_results": {"notes": ["In the calculated order, spins are parallel out to 2.72 Å, and opposed in all of the Mn–Mn pairs at 4.01 Å and in none at 4.70 Å. The real crystal's pattern can be another.", "Spin–orbit coupling is added to the collinear state by second variation. In r²SCAN the spin moments within atomic spheres are Mn ±3.34, Sn1 ±0.11, Sn2 ±0.14 μB.", "The spins lie in the plane at right angles to c. Along c they cost 0.0396 meV per magnetic atom more, so K = −0.170 MJ/m³, to within about 0.048 from the k-points and how they are summed.", "In meV per magnetic atom, the energy along a less that along c is made of +0.109 from spin–orbit coupling in second variation with smearing, +0.022 from removing the smearing and −0.171 from the dipolar fields between the atoms (without a sample's shape). Half the change in each element's spin–orbit energy is Zr −0.012, Mn +0.104, Sn −0.005, Ge +0.014. That splits what two elements cause together equally between them, and would add up to the first part if second order were exact.", "Orbital moments are means over a site's atoms, projected on orthogonalised (Löwdin) atomic orbitals, in second variation, and positive where parallel to the atom's spin.", "The dipolar part is summed over the spin density of the run without spin–orbit coupling. It leaves out each atom's field on itself, taking an atom to be all the points that lie nearest to it. With touching spheres as the atoms, it would be −0.169 meV per magnetic atom, in place of −0.171.", "In its projected form, r²SCAN sees the spin density only along the direction that is being tested, so a tilt of the spins away from that direction has no exchange field. Symmetry lets the spins cant when they lie along some of these directions. The projected form leaves out the energy of that canting, which can exceed the whole anisotropy, and reverse its sign.", "The finest k-mesh has 3,969 points. The directions' energies are summed on it by tetrahedra, which have no smearing but converge more slowly with the k-mesh. The density, the spin and orbital moments and the elements' shares have a Gaussian smearing of 0.1 eV. The PAW data and the cutoff, of 528 eV, are the defaults of the DFT code."]}, "run_times": {"this_property": ["r²SCAN single point (26 atoms, 147 k-points, spin-polarised): 80 s on 8 vCPUs (Intel Xeon).", "NumPy and SciPy, dipolar sum over the spin density: 28 s on 8 vCPUs (Intel Xeon).", "r²SCAN single point with force-theorem magnetic anisotropy, continued from the converged state, 2 runs (26 atoms, 147 k-points, spin-polarised): 11 min (1,176-point k-mesh for the non-self-consistent bands) and 21 min (3,969-point k-mesh for the non-self-consistent bands) on 8 vCPUs (Intel Xeon).", "Together these used 4.5 vCPU-hours."]}}